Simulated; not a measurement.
{"formula": "TaAu8", "space_group": "I4/mmm", "property": "orbital make-up of the electronic states", "method": {"name": "r²SCAN, with Löwdin's projections of the states", "program": "our DFT code", "known_error": "In our tests on 61 crystals, our DFT code and VASP agreed within 0.05 eV on a centre and 1 point on a share nine times in ten, but another choice of orbitals often changes a share by 10 to 60% of itself, and typically moves a centre by 0.1 eV, or by 0.3 for an early metal's d and 0.7 for a metal's p."}, "notes": ["Our DFT code projects the states on free atoms' orbitals, made orthogonal by Löwdin's method, and our own script averages over energy, so counts and shares are approximate.", "A shell's centre is the mean energy of the middle 80% of its filled states, over all its element's atoms, and its marks are the means around their 10% and 90% points. Its count includes its share of the bonds, so a formally empty shell has one too.", "Energies are from the Fermi level, and states are counted down to −12 eV, or −17 for Ta 5d. A shell may have gaps between its marks, so its centre is a mean and needn't be a level. Weight in a distant band can pull a mark far out, and the centre too.", "Densities of states are of both spins, and are converged to about 5%, except beside narrow peaks and in dips. Those at the Fermi level are averaged over about 0.1 eV, so beside a steep edge they take in its tail.", "These states are calculated without spin–orbit coupling, which would split Au 5d and Ta 5d."], "caution": "Some of these results are doubtful; see the notes after them.", "structure": {"cell": {"a": 10.552, "c": 2.874}, "sites": [["Ta", "2a", 0, 0, 0], ["Au", "8h", 0.3362, 0.3362, 0], ["Au", "8i", 0.3343, 0, 0]], "relaxed_in": "r²SCAN", "starting_structure": "a calculated one from the Alexandria database"}, "values": {"filled_shells": {"Ta 5d": {"electrons_per_atom": 4.0, "centre_eV": -2.75, "lower_mark_eV": -6.4, "upper_mark_eV": -0.3}, "Au 5d": {"electrons_per_atom": 9.7, "centre_eV": -4.53, "lower_mark_eV": -6.5, "upper_mark_eV": -2.5}}, "states_at_the_fermi_level_per_eV_per_atom": 0.39, "mean_states_per_eV_per_atom_in_ranges_from_the_fermi_level": {"−1.5 to 0 eV": 0.45, "−0.3 to 0 eV": 0.43, "0 to 0.3 eV": 0.39, "0 to 1.5 eV": 0.43}, "shares_at_the_fermi_level_percent": {"Ta 5d": 35, "Au 5d": 21, "the rest": 44}, "states_at_the_fermi_level_per_eV_per_atom_of_its_element": {"Ta 5d": 1.24, "Au 5d": 0.093}}, "ground_state": {"method": "r²SCAN", "program": "our DFT code", "energy_above_hull_meV_per_atom": 78, "magnetic_order": "none"}, "notes_on_the_results": {"notes": ["Within 1.5 eV of the Fermi level the density of states, per eV and atom and averaged over about 0.1 eV, is highest (0.53) at −0.95 eV. Within 1.5 eV of the Fermi level it is lowest (0.36) at −0.45 eV.", "The rest of the states lies in shells that aren't named, such as most elements' outer s, or in no orbital, as between the atoms. At the Fermi level it is so large that the named shells are a poor description. Most metals' empty p shells aren't projected on, so their neighbours' counts and shares take in part of that weight."]}, "run_times": {"this_property": ["Our DFT code, r²SCAN single point with density of states (9 atoms, 13×13×13 k-mesh, 24×24×24 k-mesh for the density of states): 1.9 min on 16 vCPUs (Intel Xeon)."]}}